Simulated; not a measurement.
{"formula": "BaWO4", "space_group": "I4_1/a", "property": "electronic permittivity and Born charges", "method": {"name": "HSE06 perturbation theory, with the ions held, on the structure from r²SCAN", "program": "dft", "known_error": "In our tests of HSE06 on 19 crystals without moments, the electronic permittivity was typically 2% from the measured one, and at worst 35% too low."}, "notes": ["The indices and the reflectance, at normal incidence, hold well below the gap and above the vibrations, and the polarisability is by Clausius and Mossotti's relation. A single permittivity is a mean over directions, and the single index and the reflectance follow from the mean electronic permittivity. The principal indices are listed lowest first, and the birefringence is their spread.", "Tensors have x along a and y in the plane of a and b, and a Born tensor is that of the atom at its site's listed position, with a row for each direction of the field.", "The structure's stability wasn't tested in HSE06.", "The values leave out spin–orbit coupling.", "The remaining notes are on the crystal's structure and ground state.", "In a wide-gap oxide of Ti, V, Nb, Ta, Mo or W, the gap in r²SCAN is typically 0 to 15% below the measured edge of absorption, by our tests."], "values": {"electronic_permittivity": 3.16, "refractive_index": 1.78, "principal_refractive_indices": [1.776, 1.777, 1.777], "birefringence": 0.001, "reflectance_below_the_gap": 0.078, "electronic_polarisability_Å3_per_formula_unit": 10.1, "electronic_permittivity_tensor": [[3.16, 0, 0], [0, 3.16, 0], [0, 0, 3.15]], "born_charges_e": [{"site": "Ba", "mean": 2.99, "tensor": [[3.01, -0.1, 0], [0.1, 3.01, 0], [0, 0, 2.94]]}, {"site": "W", "mean": 4.16, "tensor": [[4.12, 0.12, 0], [-0.12, 4.12, 0], [0, 0, 4.24]]}, {"site": "O", "mean": -1.79, "tensor": [[-1.4, 0.72, -0.44], [0.73, -2.16, 0.9], [-0.39, 0.93, -1.8]]}]}, "measured": ["Measured: refractive index 1.84 (tetragonal, at 1064 nm).", "Measured: refractive index 1.84."], "structure": {"origin_choice": 2, "cell": {"a": 5.644, "c": 12.687}, "sites": [["Ba", "4a", 0, 0.25, 0.125], ["W", "4b", 0, 0.25, 0.625], ["O", "16f", 0.125, 0.0196, 0.7036]], "relaxed_in": "r²SCAN", "starting_structure": "a calculated one from the Materials Project"}, "ground_state": {"method": "r²SCAN", "program": "dft", "energy_above_hull_meV_per_atom": 0, "magnetic_order": "none"}, "run_times": {"this_property": ["HSE06 single point (12 atoms, 16 k-points): 19 s on 16 vCPUs (AMD EPYC).", "HSE06 DFPT permittivity and Born charges with their ground state (12 atoms, 16 k-points): 84 s on 16 vCPUs (AMD EPYC).", "Together these used 27 vCPU-minutes."]}}